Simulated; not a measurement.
{"formula": "HfI2Cl2", "space_group": "P2/c", "property": "band gap", "method": {"name": "HSE06, without phonons or spin–orbit coupling, but for the values that name the coupling", "program": "dft", "known_error": "In our tests on 150 semiconductors to which it gave 1 to 4 eV, HSE06 missed the measured gap by 0.3 eV on average, and was up to about 1 eV too narrow in ionic ones."}, "notes": ["HSE06's band edges were sought on its k-mesh, at points where the ground state's bands lie at or near their edges, and where its own levels pointed to a narrower gap. So a place that symmetry doesn't fix is usually taken from those bands, and is only rough.", "The change that spin–orbit coupling makes to the gap is from HSE06 made self-consistent with it.", "In our tests on 16 gaps under 4 eV, HSE06 with the coupling was 0.2 eV narrower than measured on average, and it can be 1 eV narrower in an ionic crystal.", "Coordinates of k are in the reciprocal axes of the conventional cell."], "values": {"band_gap_eV": 3.35, "gap_type": "indirect, but nearly direct", "valence_top_at": "near k = (0.43, 0.3, −0.45)", "conduction_bottom_at": "Γ", "least_direct_gap_eV": 3.38, "least_direct_gap_at": "near k = (0, 0.11, 0)", "band_gap_with_spin_orbit_eV": 3.18, "gap_type_with_spin_orbit": "indirect", "least_direct_gap_with_spin_orbit_eV": 3.22}, "structure": {"cell": {"a": 6.397, "b": 8.809, "c": 6.176, "beta": 98.53}, "sites": [["Hf", "2e", 0, 0.1385, 0.25], ["I", "4g", 0.2685, 0.3403, 0.4663], ["Cl", "4g", 0.218, 0.0859, 0.9594]], "relaxed_in": "r²SCAN+rVV10", "starting_structure": "a calculated one, made by putting other elements into a structure from the Materials Project or the Crystallography Open Database and relaxing it with the learned potential PET-OMat"}, "ground_state": {"method": "r²SCAN+rVV10", "program": "dft", "energy_above_hull_meV_per_atom": 6, "band_gap_eV": 2.72, "band_gap_with_spin_orbit_eV": 2.57, "magnetic_order": "none"}, "run_times": {"this_property": ["HSE06 single point with band energies, 2 runs (10 atoms): 18 s (12 k-points, bands at 4 k-points) and 51 s (45 k-points, bands at 11 k-points) on 16 vCPUs (Intel Xeon).", "HSE06+SOC single point with band energies (10 atoms, 12 k-points, bands at 4 k-points): 2.2 min on 16 vCPUs (Intel Xeon).", "Together these used 53 vCPU-minutes."]}}